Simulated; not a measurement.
{"formula": "YB4", "space_group": "P4/mbm", "property": "a calculation that gave no result", "of": {"calculation": "a search for hops in a learned potential", "settings": {"ion": "B", "by": "interstitial"}}, "method": {"name": "a search for hops in a learned potential, for the crystal as relaxed in r²SCAN", "program": "UPET 0.3.1, and the DFT code"}, "structure": {"cell": {"a": 7.103, "c": 4.018}, "sites": [["Y", "4g", 0.1819, 0.6819, 0], ["B", "4e", 0, 0, 0.2032], ["B", "4h", 0.4127, 0.9127, 0.5], ["B", "8j", 0.0385, 0.1757, 0.5]], "relaxed_in": "r²SCAN", "starting_structure": "a calculated one from the Materials Project"}, "ground_state": {"method": "r²SCAN", "program": "dft", "energy_above_hull_meV_per_atom": 0, "magnetic_order": "none"}, "notes_on_the_results": {"notes": ["No barrier is given for interstitial B, since the search in the learned potential failed to reach the saddle of a hop that may decide the barrier, and a second search, in PET-OMat, gave no sound path either. So DFT had no sound path to calculate. The search ran in the learned potential PET-MAD, in a supercell of 80 atoms that repeats every 10.0 Å, with the crystal's lattice held. The interstitial and its saddles were then relaxed again in a cell of 320 atoms (14.2 Å), whose energies are given. The interstitial is a pair of B atoms 1.57 Å apart that share one B2 site. Energies are counted from the interstitial's lowest form. The lowest hops are one in which 3 atoms move together, by 1.81, 0.79 and 0.79 Å, with its saddle at 0.79 eV; one in which 4 atoms move together, by 3.01, 3.00, 0.79 and 0.79 Å, at 3.04 eV; one in which 4 atoms move together, by 4.58, 3.18, 0.79 and 0.79 Å, at 3.96 eV in the smaller cell. A saddle that is given only for the smaller cell couldn't be followed into the larger. Of 40 candidate hops, 3 were followed to a saddle. As the potential relaxes them, without DFT, the hops that it followed to a saddle cross the crystal in the ab plane at 3.04 eV, which is at best an upper limit. That figure doesn't count as a value. Halfway along, and roughly relaxed by the potential in the smaller cell, one hop whose saddle wasn't reached lies at 2.79 eV. The search broke down there, so that is no result. Its band had its highest image at 11.95 eV when given up, which is no result either. The search was then repeated with PET-OMat as the potential. As the potential relaxes them, without DFT, the hops that it followed to a saddle cross the crystal along c at 1.16 eV, which is at best an upper limit. That figure doesn't count as a value. Halfway along, and roughly relaxed by the potential in the smaller cell, one hop whose saddle wasn't reached lies at 1.11 eV. The search broke down there, so that is no result. Its band had its highest image at 30.47 eV when given up, which is no result either. Every barrier, place, length and energy here, but the perfect crystal's, comes from structures that the learned potential relaxed and DFT didn't. Fixed settings of the search for hops, unless a run says otherwise: BFGS relaxes the defect's forms to 0.015 eV/Å or for 150 steps, whichever comes first. A band starts with 5 to 9 images between its ends, and has springs of 1 eV/Å² and the improved tangent. FIRE moves it to 0.3 eV/Å or for 25 steps, and then, with its top image climbing and looser limits for the others, to 0.04 eV/Å or for 80 steps. A band that passes a resting place is split there. A top image that hasn't settled is then moved on its own, by BFGS. A hop is given up if its ends relax to other places, if over 0.12 eV/Å is left on its top image, or if an atom jumps over 2.2 Å between images. In a larger cell BFGS relaxes each form and saddle to 0.01 eV/Å or for 110 steps, with a saddle kept from moving along its band. Any band still running 120 minutes into the search is stopped, and so is any relaxation at 180 minutes. Within one search, any second potential only recalculates the energies, with no atom moved, and its figures aren't given here.", "In hindsight, the atoms don't move in step in the hop whose moves are 4.58, 3.18, 0.79 and 0.79 Å, though they're said to move together. At the top of its path, at least one of them has under a third of the fastest one's pace, for the length of its move."]}, "run_times": {"this_calculation": ["The learned potential PET-MAD, relaxations and nudged elastic bands for an interstitial's hops (81 atoms, at least 3 paths, minima and saddles relaxed again with 321 atoms): 2.0 h on 16 vCPUs (AMD EPYC).", "The learned potential PET-OMat, relaxations and nudged elastic bands for an interstitial's hops (81 atoms, at least 7 paths, minima and saddles relaxed again with 321 atoms): 2.0 h on 16 vCPUs (Intel Xeon).", "Together these used 65 vCPU-hours."]}}